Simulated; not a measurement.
{"material": "amorphous SiO₂/largely crystalline HfO₂ with an oxide layer of 50% Ba and 50% Y", "family": "dipole layers between amorphous silica and largely crystalline hafnia", "design": {"dopant": "Y", "codopant": "Ba", "share": 50}, "added_cations_1e14_per_cm2": {"Ba": 3.63, "Y": 3.63}, "method": "Learned potentials made this structure. NEP89 quenched the two films, and PET-MAD relaxed them, and then, with every mass set to 25 u, melted the middle of the stack at 5000 K, held it at 3200 K for 4.5 ps, cooled it to 1400 K in 9 ps and then to 100 K, and relaxed it. r²SCAN at 500 eV (PAW, Γ point, dipole correction) then relaxed it for up to 12 steps, towards 0.12 eV/Å. Atoms tagged 0 stayed where the potentials put them, and those tagged 2 moved as one body. The undoped stacks' and crystalline oxides' values were calculated beforehand in the DFT code, with the same PAW files. A threshold shift is the vacuum step of a blank, which is the same stack with a layer of HfO₂, less this stack's.", "check_against_measurements": "This method missed its check: for six elements, differences between mean shifts were 0.32 V off, where 0.25 was allowed and predicting no change gives 0.44. That supports a large change's direction, and not its size. The other quantities are unchecked. No measured shift was compared for Ba. Measured with Y alone, in other stacks: −0.14 V for 0.1 nm of its oxide, and −0.22 V for 0.7 nm (Zheng et al., IEEE Transactions on Electron Devices, 2022).", "limits": "There is no silicon channel, gate metal or fixed charge, and the layer was put at the interface by hand. The potentials have no explicit long-range electrostatics. PET-MAD's energies favour large dipoles more than r²SCAN's do, so it probably exaggerates differences between layers. The slab's free faces can set its gap. The melt's height is fixed by an assumed volume for each oxide, which the added thickness mostly repeats.", "note": "This is one small glass. Its step scatters from glass to glass by 0.6 to 1.2 V, depending on the layer, so only the mean of many is a prediction. A state's shares are as the DFT code divides it among the atoms, and another division would give other shares.", "zero_of_the_shifts": "The blank only adds HfO₂ to HfO₂, which should shift nothing, yet its vacuum step lies 0.26 ± 0.05 V from that of the stack with no layer, for an unknown cause. So the zero of these shifts is unsure by about that much, and those from the blank were mostly more negative than the measured ones.", "threshold_shift_of_all_cells_V": {"mean": -1.091, "standard_error": 0.063, "cells": 128, "mean_from_the_stack_with_no_layer": -0.827}, "r2SCAN": {"vacuum_step_hafnia_less_silica_eV": -0.808, "slab_gap_eV": 4.187, "highest_filled_state_shares": {"O": 0.94, "Si": 0.02, "Hf": 0.01, "Ba": 0.01, "Y": 0.02}, "lowest_empty_state_shares": {"O": 0.62, "Si": 0.23, "Hf": 0.03, "Ba": 0.07, "Y": 0.05}, "threshold_shift_V": -1.087, "largest_force_left_eV_per_angstrom": 0.114, "dopants": {"Ba": {"effective_coordination_number": 5.52, "oxygen_bond_angstrom": 2.717, "share_of_its_oxygens_on_Si": 0.55, "share_of_its_oxygens_on_Hf": 0.4}, "Y": {"effective_coordination_number": 4.57, "oxygen_bond_angstrom": 2.241, "share_of_its_oxygens_on_Si": 0.43, "share_of_its_oxygens_on_Hf": 0.5}}, "Si_O_Si_bridges": 43, "oxygens_on_one_Si": 10, "O_O_bonds": 0}, "structure_from_the_learned_potentials": {"cell_angstrom": [10.5, 10.5, 30.0], "elements": "O O O O Si Si O Si Si Si Si O O Si O O O O Si O O O Si O O O Si Si O Si Si Si Si O O O O Si O O O Si O Si O O O O Si O O O O O O Si Si O Si O O O O O Si O O O O Si O O Hf O O O O O O O O O O O O O O Hf O Hf O Hf O O Hf O O O O O Hf Hf O Hf O O O O O Hf O Hf Hf Hf O Hf O Hf O Hf O O O O O O Hf Hf Hf O Hf O O O Hf Hf Hf O O O O Hf Hf O Ba O Ba Y Ba O O Y O O Ba Y O O O Y O O", "tags": "111001101011111101001001001001000101011101111011100000110100111010100101112111121122211222112212121121212222222112221212121211122212112121121112111111111111111111", "positions_angstrom": [[1.3, 3.828, 11.186], [0.229, 7.722, 13.866], [0.932, 10.255, 12.317], [1.158, 9.436, 7.528], [10.282, 9.322, 8.334], [7.753, 5.609, 11.975], [3.107, 1.316, 12.905], [3.871, 9.848, 6.842], [0.278, 4.974, 11.765], [7.702, 5.45, 6.794], [3.072, 0.73, 9.315], [4.529, 6.98, 11.499], [0.897, 6.498, 11.529], [9.118, 8.074, 13.474], [0.606, 0.549, 15.748], [10.399, 4.218, 9.219], [6.388, 6.367, 6.594], [3.329, 9.09, 12.737], [8.786, 3.986, 9.187], [4.925, 8.612, 6.672], [1.957, 2.13, 9.19], [4.45, 1.598, 9.164], [5.206, 7.167, 7.355], [9.337, 0.997, 11.107], [5.641, 7.363, 8.92], [8.546, 9.056, 5.754], [3.973, 7.623, 12.932], [4.771, 2.083, 7.65], [7.656, 3.997, 6.059], [1.394, 3.669, 9.53], [1.164, 9.407, 5.916], [3.706, 4.853, 8.25], [9.131, 0.048, 6.157], [4.74, 5.043, 9.587], [3.899, 6.18, 7.315], [6.762, 1.4, 12.064], [9.299, 10.493, 7.787], [8.203, 2.065, 11.545], [2.219, 9.699, 17.124], [4.923, 7.471, 14.216], [9.624, 7.906, 7.874], [10.118, 10.09, 11.396], [2.712, 6.664, 13.52], [7.143, 1.791, 13.67], [7.66, 0.681, 14.676], [0.422, 7.996, 5.508], [2.803, 0.017, 10.669], [6.962, 6.271, 10.733], [5.439, 6.429, 10.225], [3.931, 3.467, 7.419], [6.352, 2.299, 7.518], [4.395, 0.877, 6.607], [0.125, 0.099, 5.451], [2.744, 9.601, 5.657], [8.468, 8.419, 14.859], [2.562, 10.493, 12.278], [9.46, 7.758, 6.238], [9.123, 9.113, 12.234], [7.792, 2.586, 6.865], [8.871, 6.288, 6.018], [6.762, 4.682, 12.761], [8.509, 2.619, 13.082], [8.408, 6.7, 12.985], [8.246, 1.367, 5.875], [2.114, 0.661, 16.354], [8.867, 2.793, 8.076], [7.98, 3.163, 10.373], [2.251, 5.004, 8.949], [7.91, 5.144, 8.399], [1.15, 6.62, 13.146], [3.472, 9.816, 8.43], [10.467, 9.46, 9.931], [2.001, 2.442, 19.337], [3.602, 0.853, 15.723], [1.559, 9.535, 24.547], [0.964, 0.484, 19.507], [8.432, 2.623, 20.874], [8.18, 9.85, 17.326], [5.981, 8.01, 18.649], [6.802, 6.037, 24.549], [3.361, 7.665, 18.86], [3.157, 4.247, 18.945], [1.874, 7.785, 22.73], [9.617, 9.54, 24.497], [9.614, 6.044, 24.504], [3.299, 9.462, 20.888], [0.492, 2.667, 20.694], [5.654, 0.787, 24.118], [4.404, 4.294, 22.537], [8.246, 6.041, 23.027], [5.882, 9.459, 20.735], [4.706, 7.79, 20.404], [4.404, 0.788, 22.532], [7.13, 4.289, 22.734], [6.87, 6.021, 18.622], [7.129, 0.789, 22.733], [3.257, 6.035, 20.861], [4.36, 6.047, 24.495], [8.522, 5.987, 20.958], [6.098, 6.104, 16.756], [5.658, 4.289, 24.121], [4.875, 0.758, 20.464], [7.128, 7.789, 22.736], [4.612, 4.271, 20.376], [1.877, 0.787, 22.73], [9.656, 0.789, 22.543], [9.616, 2.539, 24.498], [6.803, 9.539, 24.549], [1.875, 4.291, 22.724], [2.992, 9.537, 23.013], [4.361, 9.54, 24.486], [9.763, 1.052, 20.399], [2.304, 9.51, 19.1], [0.412, 0.787, 24.124], [9.655, 4.291, 22.544], [5.654, 7.788, 24.122], [3.515, 0.817, 19.001], [0.412, 4.288, 24.125], [0.704, 4.185, 18.664], [0.409, 7.786, 24.128], [2.012, 2.101, 17.261], [1.558, 6.034, 24.548], [8.817, 9.578, 20.62], [1.559, 2.541, 24.541], [5.777, 6.04, 20.358], [3.27, 2.56, 20.916], [7.182, 2.67, 18.943], [2.995, 6.039, 23.016], [8.244, 9.539, 23.026], [4.361, 2.54, 24.486], [9.741, 4.317, 20.294], [6.803, 2.538, 24.545], [5.786, 2.585, 20.569], [6.364, 0.71, 18.98], [8.246, 2.538, 23.024], [9.712, 7.562, 20.417], [2.993, 2.54, 23.011], [5.756, 4.182, 18.622], [8.323, 4.493, 18.804], [9.657, 7.786, 22.543], [0.496, 5.952, 20.486], [2.013, 6.012, 19.122], [7.35, 9.414, 19.059], [4.404, 7.787, 22.534], [6.218, 9.294, 15.655], [6.972, 2.477, 16.926], [4.349, 3.349, 12.392], [9.038, 1.388, 16.381], [7.804, 4.743, 15.18], [9.023, 1.611, 18.641], [3.578, 4.229, 15.587], [1.222, 4.032, 16.469], [9.802, 3.408, 15.946], [0.551, 5.084, 13.418], [10.346, 8.447, 16.645], [4.011, 6.232, 16.02], [5.93, 2.624, 14.335], [1.934, 6.14, 17.019], [9.209, 4.992, 11.363], [4.805, 2.557, 16.282], [0.783, 8.12, 19.217], [8.502, 7.481, 18.807]]}, "structure_after_r2SCAN": {"cell_angstrom": [10.5, 10.5, 30.0], "elements": "O O O O Si Si O Si Si Si Si O O Si O O O O Si O O O Si O O O Si Si O Si Si Si Si O O O O Si O O O Si O Si O O O O Si O O O O O O Si Si O Si O O O O O Si O O O O Si O O Hf O O O O O O O O O O O O O O Hf O Hf O Hf O O Hf O O O O O Hf Hf O Hf O O O O O Hf O Hf Hf Hf O Hf O Hf O Hf O O O O O O Hf Hf Hf O Hf O O O Hf Hf Hf O O O O Hf Hf O Ba O Ba Y Ba O O Y O O Ba Y O O O Y O O", "tags": "111001101011111101001001001001000101011101111011100000110100111010100101112111121122211222112212121121212222222112221212121211122212112121121112111111111111111111", "positions_angstrom": [[1.297, 3.788, 11.158], [0.41, 7.791, 13.701], [0.958, 10.31, 12.304], [1.158, 9.436, 7.528], [10.282, 9.322, 8.334], [7.821, 5.669, 11.971], [3.108, 1.346, 12.955], [3.871, 9.848, 6.842], [0.336, 4.986, 11.715], [7.702, 5.45, 6.794], [3.072, 0.745, 9.309], [4.629, 7.049, 11.496], [1.012, 6.472, 11.408], [9.274, 8.124, 13.445], [1.134, 0.759, 15.637], [10.403, 4.209, 9.19], [6.388, 6.367, 6.594], [3.331, 9.121, 12.723], [8.786, 3.986, 9.187], [4.925, 8.612, 6.672], [1.948, 2.114, 9.138], [4.45, 1.598, 9.164], [5.206, 7.167, 7.355], [9.411, 1.054, 11.036], [5.641, 7.363, 8.92], [8.546, 9.056, 5.754], [4.064, 7.697, 12.917], [4.771, 2.083, 7.65], [7.656, 3.997, 6.059], [1.398, 3.654, 9.507], [1.164, 9.407, 5.916], [3.706, 4.853, 8.25], [9.131, 0.048, 6.157], [4.744, 5.057, 9.58], [3.899, 6.18, 7.315], [6.933, 1.428, 12.184], [9.299, 10.493, 7.787], [8.305, 2.113, 11.546], [2.772, 9.941, 17.007], [5.032, 7.646, 14.203], [9.624, 7.906, 7.874], [10.155, 10.143, 11.376], [2.849, 6.652, 13.416], [7.43, 1.855, 13.742], [8.076, 0.766, 14.694], [0.422, 7.996, 5.508], [2.832, 0.07, 10.683], [6.993, 6.235, 10.71], [5.467, 6.424, 10.22], [3.931, 3.467, 7.419], [6.352, 2.299, 7.518], [4.395, 0.877, 6.607], [0.125, 0.099, 5.451], [2.744, 9.601, 5.657], [8.759, 8.38, 14.909], [2.585, 10.538, 12.286], [9.46, 7.758, 6.238], [9.149, 9.222, 12.26], [7.792, 2.586, 6.865], [8.871, 6.288, 6.018], [6.88, 4.772, 12.847], [8.724, 2.713, 13.041], [8.507, 6.806, 12.907], [8.246, 1.367, 5.875], [2.639, 0.896, 16.233], [8.867, 2.793, 8.076], [7.987, 3.191, 10.382], [2.251, 5.004, 8.949], [7.91, 5.144, 8.399], [1.297, 6.646, 13.012], [3.472, 9.816, 8.43], [10.481, 9.459, 9.929], [2.624, 2.694, 19.252], [4.138, 1.11, 15.633], [2.232, 9.794, 24.444], [1.635, 0.725, 19.446], [9.092, 2.876, 20.772], [8.785, 10.073, 17.237], [6.632, 8.272, 18.559], [7.475, 6.296, 24.447], [4.016, 7.908, 18.717], [3.801, 4.492, 18.813], [2.547, 8.044, 22.628], [10.29, 9.799, 24.395], [10.287, 6.303, 24.402], [3.96, 9.734, 20.754], [1.14, 2.91, 20.615], [6.328, 1.046, 24.016], [5.077, 4.553, 22.434], [8.919, 6.299, 22.925], [6.538, 9.709, 20.649], [5.356, 8.052, 20.296], [5.077, 1.046, 22.429], [7.803, 4.548, 22.632], [7.501, 6.273, 18.528], [7.802, 1.047, 22.631], [3.904, 6.293, 20.747], [5.033, 6.306, 24.392], [9.173, 6.246, 20.856], [6.649, 6.345, 16.696], [6.331, 4.548, 24.019], [5.516, 1.01, 20.358], [7.801, 8.048, 22.634], [5.248, 4.519, 20.271], [2.55, 1.046, 22.627], [10.329, 1.047, 22.441], [10.289, 2.797, 24.396], [7.476, 9.798, 24.447], [2.548, 4.55, 22.622], [3.665, 9.795, 22.911], [5.034, 9.798, 24.384], [10.425, 1.294, 20.306], [2.946, 9.754, 18.966], [1.085, 1.046, 24.022], [10.328, 4.55, 22.442], [6.327, 8.047, 24.02], [4.196, 1.099, 18.832], [1.085, 4.546, 24.023], [1.329, 4.418, 18.612], [1.082, 8.044, 24.026], [2.543, 2.314, 17.175], [2.231, 6.292, 24.446], [9.478, 9.828, 20.531], [2.232, 2.799, 24.438], [6.416, 6.293, 20.25], [3.926, 2.803, 20.802], [7.834, 2.918, 18.878], [3.668, 6.297, 22.914], [8.917, 9.798, 22.923], [5.034, 2.798, 24.383], [10.382, 4.569, 20.215], [7.476, 2.797, 24.443], [6.438, 2.839, 20.488], [7.001, 0.958, 18.899], [8.919, 2.797, 22.922], [10.359, 7.816, 20.319], [3.666, 2.799, 22.909], [6.389, 4.415, 18.535], [8.957, 4.747, 18.718], [10.33, 8.044, 22.441], [1.138, 6.207, 20.402], [2.63, 6.273, 19.042], [8.006, 9.668, 18.987], [5.077, 8.046, 22.431], [6.621, 9.402, 15.719], [7.557, 2.699, 16.876], [4.434, 3.414, 12.829], [9.557, 1.567, 16.288], [8.261, 4.838, 15.127], [9.656, 1.815, 18.553], [4.09, 4.376, 15.567], [1.727, 4.25, 16.414], [10.316, 3.608, 15.922], [0.64, 5.148, 13.355], [10.885, 8.643, 16.504], [4.528, 6.384, 16.035], [6.282, 2.691, 14.48], [2.457, 6.367, 16.954], [9.26, 5.028, 11.344], [5.279, 2.738, 16.485], [1.44, 8.366, 19.129], [9.151, 7.723, 18.707]]}, "run_times": ["melt and quench of 2 cells with the learned potential PET-MAD, 64 runs (162 atoms): 2,029 to 4,530 s each on 4 vCPUs (AMD EPYC, Intel Xeon).", "r²SCAN relaxation, 128 runs (162 atoms): 105 to 1,453 s each on 16 vCPUs (AMD EPYC, Intel Xeon).", "HSE06 single point, 4 runs (162 atoms): 361 to 460 s each on 16 vCPUs (AMD EPYC)."]}